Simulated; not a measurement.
{"formula": "InSe", "space_group": "I4/mcm", "property": "electric field gradients and quadrupole couplings", "method": {"name": "r²SCAN+rVV10", "program": "dft", "known_error": "In our tests on 74 crystals, 83 quadrupole couplings of various elements lay typically 10% from the measured ones, and within 25% four times in five, though small ones can be far off."}, "notes": ["The gradients are for atoms at rest. Vzz is the tensor's principal value of largest size. A coupling is the size of eQVzz/h, for the isotope's tabulated quadrupole moment Q (Stone, IAEA, INDC(NDS)-0833, 2021). A site's number counts its element's sites in the structure's order.", "Spin–orbit coupling is left out, which can move the gradients at and beside In. In our tests it moved some heavy elements' by next to nothing, and Bi's in Bi₂Se₃ by over half."], "caution": "Some of these results are doubtful; see the notes after them.", "structure": {"cell": {"a": 8.034, "c": 6.779}, "sites": [["In", "4a", 0, 0, 0.25], ["In", "4b", 0, 0.5, 0.25], ["Se", "8h", 0.1754, 0.6754, 0]], "relaxed_in": "r²SCAN+rVV10", "starting_structure": "a calculated one from the Alexandria database"}, "values": {"sites": {"In1": {"Vzz_1e21_V_per_m2": -0.038, "asymmetry": 0.0, "Vzz_axis": "along c (towards a neighbouring In)", "isotope": "115In", "quadrupole_coupling_size_MHz": 0.712, "highest_NQR_line_MHz": 0.119}, "In2": {"Vzz_1e21_V_per_m2": -3.4, "asymmetry": 0.0, "Vzz_axis": "along c", "isotope": "115In", "quadrupole_coupling_size_MHz": 63.4, "highest_NQR_line_MHz": 10.6}, "Se": {"Vzz_1e21_V_per_m2": -16.9, "asymmetry": 0.42}}}, "ground_state": {"method": "r²SCAN+rVV10", "program": "dft", "energy_above_hull_meV_per_atom": 98, "magnetic_order": "none"}, "notes_on_the_results": {"notes": ["At In1, a coarser mesh of k-points changes the gradient by 19%.", "By Löwdin's projections, In1's p orbital along the axis of Vzz holds 0.38 electrons, and the two across it 0.33 each on average; In2's p orbital along the axis of Vzz holds 0.52 electrons, and the two across it 0.53 each on average. These counts move charge from anions to cations, so they compare only between sites with like neighbours, and to about 0.03 electron. In our tests an imbalance of under 0.2 electron followed the gradient poorly.", "The remaining notes are on the crystal's structure and ground state.", "The crystal lies 98 meV per atom above another structure of this formula, one from the Materials Project in space group R3m.", "In r²SCAN+rVV10, a gap as narrow as this crystal's is often half the real one, or less."]}, "run_times": {"this_property": ["r²SCAN+rVV10 single point with electric field gradients, 2 runs (8 atoms): 16 s (864 k-points) and 26 s (1,944 k-points) on 16 vCPUs (Intel Xeon).", "r²SCAN+rVV10 single point (8 atoms, 360 k-points): 28 s on 4 vCPUs (Intel Xeon).", "Together these used 13 vCPU-minutes."]}}